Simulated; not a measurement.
{"formula": "Ca3ZrSi2O9", "space_group": "P2_1/c", "property": "relaxed structure and ground state", "method": {"name": "LDA", "program": "dft", "in_general": "The crystal is relaxed with density functional theory in a plane-wave PAW code, using LDA, the local density approximation, with spin. DFT starts from a learned potential's guess (PET-MAD or PET-OMat) where that lies near the starting structure, and from the starting structure too where the guess goes far. A few collinear magnetic orders are tried wherever a moment survives, and the relaxation keeps the starting symmetry unless such an order lowers it. All this is at 0 K, for perfectly ordered crystals, without zero-point energy, spin–orbit coupling, a Hubbard U or long-range dispersion forces.", "caveats": ["Its PAW files were made for PBE, and in tests two programs' LDA formation energies typically differed by 0.01 eV per atom, and by 0.02 in oxides."]}, "values": {"volume_Å3_per_atom": 12.49, "density_g_per_cm3": 3.65, "formation_energy_eV_per_atom": -3.484, "band_gap_eV": 4.67, "least_direct_gap_eV": 4.78, "magnetic_order": "none"}, "structure": {"cell": {"a": 7.273, "b": 10.05, "c": 10.254, "beta": 91.01}, "sites": [["Ca", "4e", 0.1178, 0.1744, 0.09], ["Ca", "4e", 0.3644, 0.0791, 0.3882], ["Ca", "4e", 0.3743, 0.6972, 0.3984], ["Zr", "4e", 0.1223, 0.568, 0.1142], ["Si", "4e", 0.1667, 0.6225, 0.6837], ["Si", "4e", 0.3995, 0.1341, 0.8102], ["O", "4e", 0.0854, 0.008, 0.253], ["O", "4e", 0.0974, 0.1102, 0.5125], ["O", "4e", 0.105, 0.7368, 0.247], ["O", "4e", 0.1412, 0.6232, 0.529], ["O", "4e", 0.3037, 0.5031, 0.2641], ["O", "4e", 0.3459, 0.6089, 0.0144], ["O", "4e", 0.3541, 0.2342, 0.2253], ["O", "4e", 0.3783, 0.168, 0.9618], ["O", "4e", 0.3842, 0.6049, 0.7283]], "relaxed_in": "LDA", "starting_structure": "a measured one from the Crystallography Open Database", "before_relaxation": {"space_group": "P2_1/c", "cell": {"a": 7.36, "b": 10.177, "c": 10.451, "beta": 90.87}, "sites": [["Ca", "4e", 0.1198, 0.1744, 0.0884], ["Ca", "4e", 0.3699, 0.0807, 0.3845], ["Ca", "4e", 0.3753, 0.693, 0.4006], ["Zr", "4e", 0.1245, 0.5629, 0.1148], ["Si", "4e", 0.166, 0.624, 0.6811], ["Si", "4e", 0.4, 0.135, 0.8074], ["O", "4e", 0.0825, 0.0033, 0.2541], ["O", "4e", 0.0976, 0.1113, 0.5056], ["O", "4e", 0.1069, 0.7366, 0.2432], ["O", "4e", 0.1391, 0.6206, 0.531], ["O", "4e", 0.3119, 0.501, 0.2603], ["O", "4e", 0.3404, 0.609, 0.0117], ["O", "4e", 0.3557, 0.2356, 0.2253], ["O", "4e", 0.3791, 0.1636, 0.9566], ["O", "4e", 0.3824, 0.6058, 0.7243]]}}, "measured": ["Measured at an unlisted temperature: a = 7.360 Å, b = 10.177 Å, c = 10.451 Å and β = 90.87° (Journal of Solid State Chemistry, 1995; COD 9012205). The relaxed volume is 4.3% smaller. In the measured cell, the relaxed fractional coordinates put every atom within 0.08 Å of its measured place."], "notes_on_the_results": {"notes": ["Relaxed Ca₃ZrSi₂O₉: space group P2_1/c, 60 atoms in the primitive cell, 12.49 Å³ per atom, 3.65 g/cm³", "Neighbours: Ca1 has 7 O (6 at 2.27 to 2.43 and 1 at 3.06 Å). Ca2 has 8 O (7 at 2.29 to 2.65 and 1 at 3.00 Å) and 1 Si at 3.00 Å. Ca3 has 7 O at 2.29 to 2.65 Å. Zr has 6 O at 1.98 to 2.18 Å [ZrO₆ octahedron, uneven bonds, angles 77 to 105°]. Si1 and Si2 have 4 O at 1.59 to 1.66 Å [SiO₄ tetrahedron, angles 99 to 117°]. O1 and O3 have 1 Si at 1.61 to 1.62 Å, 1 Zr at 2.14 to 2.18 Å and 2 Ca at 2.38 to 2.54 Å. O2 has 2 Zr at 2.08 and 2.09 Å (101° apart) and 2 Ca at 2.31 and 2.36 Å. O4 has 1 Si at 1.59 Å and 3 Ca (1 at 2.28, 1 at 2.30 and 1 at 3.06 Å). O5 has 1 Si at 1.61 Å, 1 Zr at 2.11 Å (Si–O–Zr 138°) and 2 Ca at 2.44 and 3.00 Å. O6 has 1 Zr at 1.98 Å and 3 Ca (1 at 2.29, 1 at 2.30 and 1 at 2.34 Å). O7 has 1 Si at 1.62 Å and 3 Ca (1 at 2.27, 1 at 2.29 and 1 at 2.40 Å). O8 has 1 Si at 1.60 Å and 3 Ca (1 at 2.30, 1 at 2.33 and 1 at 2.65 Å). O9 has 2 Si at 1.65 and 1.66 Å (146° apart) and 2 Ca at 2.48 and 2.65 Å. The shortest Si–Si distance is 3.16 Å, Zr–Si 3.21 Å, Zr–Zr 3.22 Å, Ca–Zr 3.29 Å and Ca–Ca 3.39 Å.", "Formation energy: −3.484 eV per atom, from fcc Ca (space group Fm-3m), ω-Zr (space group P6/mmm; LDA puts this form 15 meV per atom lower than hcp Zr), Si (space group Fd-3m) and O₂ molecules.", "Magnetism: no moments survive from a start with parallel spins.", "Band gap (LDA): 4.67 eV, indirect, from a point near k = (0.5, 0.23, 0) to Γ. The least direct gap is 4.78 eV, at a point near k = (0.5, 0.33, 0). Here k is in the reciprocal axes of the conventional cell."]}, "run_times": {"this_calculation": ["The learned potential PET-MAD, first guess at the structure, which DFT may not use (60 atoms): 19 s on 4 vCPUs (AMD EPYC).", "LDA single point, 2 runs (60 atoms): 20 s (54 k-points) and 22 s (16 k-points, spin-polarised) on 16 vCPUs (AMD EPYC).", "LDA relaxation (60 atoms, 16 k-points, 7 steps): 16 s on 16 vCPUs (AMD EPYC).", "LDA single point with band energies, 2 runs (60 atoms, 16 k-points): 15 s (bands at 15 k-points) and 54 s (bands at 60 k-points) on 16 vCPUs (AMD EPYC).", "Together these used 35 vCPU-minutes."]}}